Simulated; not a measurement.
{"formula": "Mn3AgN", "space_group": "Pm-3m", "property": "electric field gradients and quadrupole couplings", "method": {"name": "r²SCAN", "program": "dft", "known_error": "In our tests on 74 crystals, none a known magnet or with a U, 83 quadrupole couplings lay typically 10% from the measured ones, but small ones can be far off, and in four salts with nearly degenerate d orbitals Fe's Mössbauer splittings were mostly 1.6 to 3 times too large."}, "notes": ["The gradients are for atoms at rest. Vzz is the tensor's principal value of largest size. A coupling is the size of eQVzz/h, for the isotope's tabulated quadrupole moment Q (Stone, IAEA, INDC(NDS)-0833, 2021).", "The gradients are those of the magnetic state, whose order, uneven filling of the orbitals or slight distortion can give a site a gradient or an asymmetry that the structure's symmetry forbids. Where it makes a site's atoms differ, the largest is given. An NQR line leaves out the hyperfine field of that order, which would split it.", "The remaining notes are on the crystal's structure and ground state.", "r²SCAN can give a metal moments that are too large, or that the real one lacks, and can choose the wrong order.", "r²SCAN's large moments on Mn made several metals' volumes over 5% too large in our tests."], "structure": {"cell": {"a": 4.024}, "sites": [["Mn", "3c", 0, 0.5, 0.5], ["Ag", "1a", 0, 0, 0], ["N", "1b", 0.5, 0.5, 0.5]], "relaxed_in": "r²SCAN", "starting_structure": "a measured one from the Crystallography Open Database"}, "values": {"sites": {"Mn": {"Vzz_1e21_V_per_m2": -4.83, "asymmetry": 0.0, "Vzz_axis": "along ⟨100⟩ (towards a neighbouring N)", "isotope": "55Mn", "quadrupole_coupling_size_MHz": 38.6, "highest_NQR_line_MHz": 11.6}, "Ag": {"Vzz_1e21_V_per_m2": 0.0}, "N": {"Vzz_1e21_V_per_m2": 0.0}}}, "ground_state": {"method": "r²SCAN", "program": "dft", "energy_above_hull_meV_per_atom": 0, "magnetic_order": "ferromagnetic"}, "notes_on_the_results": {"notes": ["Among the atoms of Mn, Vzz lies along 3 different directions.", "By Löwdin's projections, Mn's d orbitals hold 5.60 electrons, and dxy + dx²−y² − (dxz + dyz)/2 − dz² is +0.18, with z along the axis of Vzz. These counts move charge from anions to cations, so they compare only between sites with like neighbours, and to about 0.03 electron. A positive imbalance makes Vzz more positive, but uneven p orbitals, which aren't counted, often outweigh it."]}, "run_times": {"this_property": ["r²SCAN single point with electric field gradients, 2 runs (5 atoms, spin-polarised): 22 s (2,916 k-points) and 43 s (6,912 k-points) on 4 vCPUs (AMD EPYC).", "r²SCAN single point (5 atoms, 12×12×12 k-mesh, spin-polarised): 22 s on 4 vCPUs (AMD EPYC).", "Together these used 5.8 vCPU-minutes."]}}